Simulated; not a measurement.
{"formula": "ScIrGa2", "space_group": "P2_1/m", "property": "plasma frequency and Fermi velocity", "method": {"name": "r²SCAN", "program": "The DFT code and BoltzTraP2 26.3.1", "known_error": "In our tests on 28 metals, its plasma frequencies missed the measured ones by 13% in the median and were mostly too high, most of all in the magnets Fe and FeSn, at 1.7 and 2.6 times the measured."}, "notes": ["BoltzTraP2 interpolated the bands from 1180 irreducible k-points. The sums over the Fermi surface are at 300 K, without spin–orbit coupling. The plasma frequency is Drude's, unscreened. All electrons are taken to have one mean free path λ, which isn't calculated. Correlations that make electrons heavier are left out."], "values": {"plasma_frequency_eV": 4.75, "rms_fermi_velocity_1e5_m_per_s": 5.15, "resistivity_times_mean_free_path_1e-16_ohm_m2": 11.9, "lowest_plasma_frequency_eV": 4.42, "highest_plasma_frequency_eV": 5.36, "resistivity_times_mean_free_path_along_best_axis_1e-16_ohm_m2": 9.73, "resistivity_times_mean_free_path_along_worst_axis_1e-16_ohm_m2": 13.4}, "structure": {"cell": {"a": 4.199, "b": 6.608, "c": 5.245, "beta": 113.28}, "sites": [["Sc", "2e", 0.0827, 0.25, 0.1653], ["Ir", "2e", 0.7987, 0.25, 0.5933], ["Ga", "4f", 0.3681, 0.0506, 0.7341]], "relaxed_in": "r²SCAN", "starting_structure": "a calculated one from the Open Quantum Materials Database"}, "ground_state": {"method": "r²SCAN", "program": "dft", "energy_above_hull_meV_per_atom": 26, "magnetic_order": "none"}, "notes_on_the_results": {"notes": ["The plasma frequency is 5.36 eV along a, 4.42 along b and 4.42 normal to the ab plane, with a root mean square of 4.75. On their own k-mesh, these sums have 0.54 states per eV and atom at the Fermi level.", "The resistivity times λ is 9.73 × 10⁻¹⁶ Ω m² along a, 13.4 normal to the ab plane and 13.4 along b, with a harmonic mean of 11.9.", "The remaining notes are on the crystal's structure and ground state.", "The crystal's structure is within 0.1 Å of space group Cmcm."]}, "run_times": {"this_property": ["r²SCAN single point with band energies, 5 runs (8 atoms, 350 k-points): from 10 s (bands at 165 k-points) to 21 s (bands at 444 k-points) on 16 vCPUs (AMD EPYC), summing to 73 s.", "BoltzTraP2, band interpolation and Boltzmann transport, 3 runs (8 atoms, 6 bands): from 8 s (444 irreducible k-points) to 13 s (1,180 irreducible k-points) on 4 vCPUs (AMD EPYC), summing to 30 s.", "Together these used 21 vCPU-minutes."]}}